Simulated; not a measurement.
{"formula": "Ca2Pd4Zn5", "space_group": "Fmmm", "property": "optical response and colour of a metal", "method": {"name": "r²SCAN", "program": "dft", "known_error": "In our tests on 21 metals, its reflectance near 633 nm missed the measured one by 4 percentage points in the median, but by 19 to 28 in copper, TiN and AuAl₂, and in an earlier test by 38 in VN."}, "notes": ["The spectrum is that of independent particles, without local fields or spin–orbit coupling. The free electrons' damping isn't calculated, but taken as 0.1 eV. The transitions between bands are smeared by 0.1 eV, and their lifetimes, which would smooth peaks and dips, are left out.", "A reflectance is a flat surface's at normal incidence, and the colour is that of its mirror reflection in daylight. They and ε are means over polarisations. The film is free-standing and has that mean ε, and the sunlight is AM1.5G. The sphere is far smaller than the wavelength, and a value for a range is a mean over photon energy.", "The lowest plasmon is taken as the first energy at which ε₁ rises through zero with an ε₂ under 2, or under 5 if that zero is sharp. The strongest peak of energy loss can lie far higher."], "values": {"unscreened_plasma_energy_of_free_electrons_eV": 4.19, "least_unscreened_plasma_energy_over_polarisations_eV": 3.05, "polarisation_of_plasmon_and_onset": "along c", "lowest_plasmon_eV": 6.9, "interband_onset_eV": null, "reflectance_percent": {"450 nm": 50, "550 nm": 62, "633 nm": 70, "650 nm": 70}, "permittivity_at_633_nm": {"ε1": -12, "ε2": 12}, "interband_ε2": {"0.5 eV": 75, "0.75 eV": 47, "1 eV": 52, "1.25 eV": 33, "1.5 eV": 22, "2 eV": 11, "3 eV": 7.5, "5 eV": 4.8}, "plasmonic_quality_−ε1/ε2_at_633_nm": 1.0, "colour_CIELAB": {"L*": 83, "a*": 2, "b*": 11, "C*": 12}, "sunlight_absorbed_by_an_opaque_piece_percent": 34, "daylight_through_a_10_nm_film_percent": 39, "width_of_hyperbolic_range_eV": 0.0, "absorption_of_a_small_sphere_in_water_um2_per_um3": {"400 to 700 nm": 26, "700 to 1350 nm": 3.9}, "mean_interband_ε2_from_800_to_2500_nm": 43}, "structure": {"cell": {"a": 5.353, "b": 9.268, "c": 16.246}, "sites": [["Ca", "8i", 0, 0, 0.3563], ["Pd", "16m", 0, 0.1642, 0.1259], ["Zn", "4a", 0, 0, 0], ["Zn", "8e", 0.25, 0.25, 0], ["Zn", "8f", 0.25, 0.25, 0.25]], "relaxed_in": "r²SCAN", "starting_structure": "a calculated one from the Alexandria database"}, "ground_state": {"method": "r²SCAN", "program": "dft", "energy_above_hull_meV_per_atom": 40, "magnetic_order": "none"}, "notes_on_the_results": {"notes": ["The free electrons' plasma energy is 4.19 eV (3.0 along a, 3.1 along b and 5.8 along c). The plasmon is given for light polarised along c, where the crystal conducts best. With the transitions between bands, the lowest plasmon lies at 6.90 eV, where that polarisation's ε₁ rises through zero and ε₂, with the free electrons' part, is 1.7. By axis, the lowest plasmons are: none under 8 eV (a zero at 0.50 eV is too damped) along a, none under 8 eV (a zero at 0.47 eV is too damped) along b and 6.90 eV along c.", "For light polarised along c, the ε₂ of the transitions between bands is already over 1 at 0.3 eV, the lowest energy that is looked at, so no onset is given. A clear window, in which it stays under 1 just above the plasmon, is looked for only where the plasmon lies under 5 eV.", "At 633 nm, by axis, ε is −10 + 14i along a, −7.4 + 12i along b and −18 + 8.4i along c. Depending on the polarisation, it reflects 65% along a, 61% along b and 83% along c, a contrast of 22 points.", "The absorption of a small sphere of it in water has no strong, clear peak between 0.5 and 5 eV, but rises to 102 μm² per μm³ by 5 eV. The sphere's plasmon needs ε₁ near −3.5 and a small ε₂.", "From 3.75 eV to 4.87 eV, ε₁ is negative for one polarisation and positive for another, and that is the widest of several such stretches. But to count as hyperbolic it has to be larger in size than ε₂ in both, and no such range is 0.05 eV wide. Within that stretch it comes nearest at 4.28 eV, where ε is 0.05 + 7.5i along a, 1.5 + 5.6i along b and −3.0 + 4.1i along c."]}, "run_times": {"this_property": ["r²SCAN single point with independent-particle optics (11 atoms, 288 k-points, 144-point k-mesh for the optics, 166 bands, k·p interpolation between the k-points): 2.1 min on 4 vCPUs (AMD EPYC)."]}}